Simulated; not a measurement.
{"formula": "Ti2Nb3Al3", "space_group": "Pmmm", "property": "Bader charges", "method": {"name": "r²SCAN, with Bader's analysis of the density", "program": "our DFT code", "known_error": "In our tests on over 100 crystals, our DFT code's and VASP's mean charges of an element differed by 0.01 e in the median, and by about 0.3 e at most, in perchlorates, where our DFT code's match a calculation with all the electrons."}, "notes": ["Sites are numbered by element in the order of the structure's list, and are given only where an element's atoms differ by 0.05 e or more.", "A Bader charge is not an oxidation state: in a salt it's usually smaller, and in an alloy it also counts how the atoms share the space.", "Our own script averages the atoms' charges, and gives any maximum of the density on a bond between two like atoms of a non-metal or metalloid to those atoms.", "Electrons between the atoms, as in an electride, count as an atom's unless the density has a maximum there."], "structure": {"cell": {"a": 3.763, "b": 4.195, "c": 8.494}, "sites": [["Ti", "2q", 0, 0, 0.2534], ["Nb", "1e", 0, 0.5, 0], ["Nb", "2t", 0.5, 0.5, 0.2494], ["Al", "1b", 0.5, 0, 0], ["Al", "1d", 0.5, 0, 0.5], ["Al", "1g", 0, 0.5, 0.5]], "relaxed_in": "r²SCAN", "starting_structure": "a calculated one from the Alexandria database"}, "values": {"mean_charges_e": {"Ti": 0.98, "Nb": -0.23, "Al": -0.42}, "charges_of_unlike_sites_e": {"Al1": -0.36, "Al2": -0.61, "Al3": -0.29}, "mean_basin_volumes_Å3": {"Ti": 11.8, "Nb": 19.6, "Al": 17.2}}, "ground_state": {"method": "r²SCAN", "program": "our DFT code", "energy_above_hull_meV_per_atom": 65, "magnetic_order": "none"}, "run_times": {"this_property": ["Our DFT code, r²SCAN single point with Bader charges (8 atoms, 648 k-points): 50 s on 4 vCPUs (AMD EPYC)."]}}